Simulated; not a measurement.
{"formula": "C7H13Cl2Mo2NO6", "space_group": "P-1", "property": "Bader charges", "method": {"name": "r²SCAN+rVV10, with Bader's analysis of the density", "program": "our DFT code", "known_error": "In our tests on over 100 crystals, our DFT code's and VASP's mean charges of an element differed by 0.01 e in the median, and by about 0.3 e at most, in perchlorates, where our DFT code's match a calculation with all the electrons."}, "notes": ["Sites are numbered by element in the order of the structure's list, and are given only where an element's atoms differ by 0.05 e or more.", "A Bader charge is not an oxidation state: in a salt it's usually smaller, and in an alloy it also counts how the atoms share the space.", "Our own script averages the atoms' charges, and gives any maximum of the density on a bond between two like atoms of a non-metal or metalloid to those atoms.", "The remaining notes are on the crystal's structure and ground state.", "In a crystal of molecules, the gap in r²SCAN+rVV10 was typically 35 to 45% narrower than by G₀W₀ in our tests."], "structure": {"cell": {"a": 8.961, "b": 9.145, "c": 9.57, "alpha": 109.35, "beta": 111.19, "gamma": 97.86}, "sites": [["N", "2i", 0.1176, 0.368, 0.3565], ["H", "2i", 0.0398, 0.5388, 0.7833], ["H", "2i", 0.0396, 0.3509, 0.4109], ["H", "2i", 0.1172, 0.1062, 0.9804], ["H", "2i", 0.132, 0.9047, 0.9265], ["H", "2i", 0.157, 0.5156, 0.0933], ["H", "2i", 0.274, 0.2703, 0.4921], ["H", "2i", 0.3114, 0.067, 0.9974], ["H", "2i", 0.309, 0.7669, 0.0709], ["H", "2i", 0.3489, 0.9613, 0.2253], ["H", "2i", 0.4227, 0.4395, 0.1783], ["H", "2i", 0.4047, 0.1825, 0.8362], ["H", "2i", 0.4096, 0.8072, 0.2857], ["H", "2i", 0.4817, 0.3101, 0.3764], ["Mo", "2i", 0.0148, 0.1575, 0.6656], ["Mo", "2i", 0.2378, 0.8828, 0.5971], ["C", "2i", 0.0783, 0.4337, 0.2467], ["C", "2i", 0.1754, 0.0216, 0.9252], ["C", "2i", 0.1877, 0.4618, 0.1811], ["C", "2i", 0.2578, 0.3236, 0.404], ["C", "2i", 0.3352, 0.419, 0.2287], ["C", "2i", 0.3694, 0.3471, 0.3396], ["C", "2i", 0.3949, 0.8568, 0.1941], ["O", "2i", 0.0295, 0.7111, 0.4592], ["O", "2i", 0.0589, 0.7856, 0.1926], ["O", "2i", 0.1307, 0.002, 0.7599], ["O", "2i", 0.1512, 0.0426, 0.5189], ["O", "2i", 0.3776, 0.84, 0.5219], ["O", "2i", 0.4466, 0.0883, 0.806], ["Cl", "2i", 0.2882, 0.3637, 0.8332], ["Cl", "2i", 0.2981, 0.7254, 0.759]], "relaxed_in": "r²SCAN+rVV10", "starting_structure": "a measured one from the Crystallography Open Database"}, "values": {"mean_charges_e": {"N": -1.36, "H": 0.16, "Mo": 2.38, "C": 0.27, "O": -1.03, "Cl": -0.63}, "charges_of_unlike_sites_e": {"H1": 0.16, "H2": 0.54, "H3": 0.03, "H4": 0.02, "H5": 0.1, "H6": 0.16, "H7": 0.05, "H8": 0.05, "H9": 0.06, "H10": 0.12, "H11": 0.61, "H12": 0.07, "H13": 0.14, "C1": 0.49, "C2": 0.47, "C3": 0.04, "C4": 0.47, "C5": -0.01, "C6": 0.02, "C7": 0.43, "O1": -1.05, "O2": -0.83, "O3": -1.2, "O4": -1.1, "O5": -0.84, "O6": -1.17}, "mean_basin_volumes_Å3": {"N": 13.2, "H": 5.6, "Mo": 10.1, "C": 10.3, "O": 14.6, "Cl": 31.0}}, "ground_state": {"method": "r²SCAN+rVV10", "program": "our DFT code", "energy_above_hull_meV_per_atom": 160, "magnetic_order": "none"}, "run_times": {"this_property": ["Our DFT code, r²SCAN+rVV10 single point with Bader charges (62 atoms, 64 k-points): 28 s on 16 vCPUs (AMD EPYC)."]}}